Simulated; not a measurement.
{"formula": "Mg2MnO4", "space_group": "Cmmm", "property": "magnetocrystalline anisotropy and orbital moments", "method": {"name": "r²SCAN with spin–orbit coupling, in the projected form, by second variation", "program": "dft", "known_error": "On insulators with first-row d³ or high-spin d⁵ ions in our tests, it missed the measured anisotropy by up to 0.35 meV per magnetic atom. On eight of those in the DFT code, second variation missed by up to 0.13 meV, which was half of that crystal's measured value, and gave the wrong sign for one with a tiny anisotropy. r²SCAN has no unique form for spins that can tilt. On 60 random magnets with small cells, in the DFT code but with older PAW data and coarser k-meshes, the spin–orbit part in its multicollinear form, which we trust less, differed from the projected form's by a median of 21%, and had the other sign for 6. In the projected form, second variation came within 10% of self-consistent runs for 56 of the 58 of those that had both."}, "notes": ["Spin–orbit coupling is added to the collinear state by second variation. In r²SCAN the spin moments within atomic spheres are Mn ±2.55 μB. This calculation leaves out the U, so its moments and gap differ from the ground state's. Without spin–orbit coupling, and on a rough k-mesh, the gap is about 2.9 eV.", "The anisotropy is for 0 K, and includes the dipolar energy. We haven't tested the orbital moments against measurements.", "An element's sites are numbered as they come in the structure.", "The remaining notes are on the crystal's structure and ground state.", "In our tests on oxides, the gap in r²SCAN with a U missed measured ones by 0.5 eV on average, and was about as often too wide as too narrow.", "r²SCAN+U can choose the wrong magnetic order, or give one to a crystal that really has none."], "values": {"anisotropy_constant_MJ_per_m3": 0.13, "anisotropy_energy_meV_per_magnetic_atom": 0.057, "easy_axis": "a", "hard_axis": "c", "direction_is_clear_of_the_known_error": false, "orbital_moments_μB": {"spins along a": {"Mn": -0.012, "O1": 0.002}, "spins along b": {"Mn": -0.013, "O1": 0.003}}}, "structure": {"cell": {"a": 5.943, "b": 8.339, "c": 2.906}, "sites": [["Mg", "4e", 0.25, 0.25, 0], ["Mn", "2c", 0.5, 0, 0.5], ["O", "4g", 0.289, 0, 0], ["O", "4j", 0, 0.2723, 0.5]], "relaxed_in": "r²SCAN+U (U = 1.7 eV on Mn)", "starting_structure": "a calculated one from the Alexandria database"}, "ground_state": {"method": "r²SCAN+U", "program": "dft", "energy_above_hull_meV_per_atom": 9, "magnetic_order": "antiferromagnetic"}, "notes_on_the_results": {"notes": ["In the calculated order, spins are parallel out to 2.91 Å, and opposed in all of the Mn–Mn pairs at 5.12 Å and in none at 5.81 Å. The real crystal's pattern can be another.", "The easiest direction comes out as a. Spins along b cost 0.057 meV per magnetic atom more, and along c, the hardest, 0.072. The barrier between the first two is K = 0.127 MJ/m³. In our tests on insulators semilocal functionals have missed by as much as this K, so which direction is easiest is in some doubt.", "In meV per magnetic atom, the energy along b less that along a is made of +0.0374 from spin–orbit coupling in second variation and +0.0196 from the dipolar fields between the atoms (without a sample's shape). Half the change in each element's spin–orbit energy is Mg −0.0001, Mn +0.0357, O +0.0017. That splits what two elements cause together equally between them, and would add up to the first part if second order were exact.", "Orbital moments are means over a site's atoms, projected on orthogonalised (Löwdin) atomic orbitals, in second variation, and positive where parallel to the atom's spin.", "The dipolar part is summed over the spin density of the run without spin–orbit coupling. It leaves out each atom's field on itself, taking an atom to be all the points that lie nearest to it. With touching spheres as the atoms, it would be +0.0244 meV per magnetic atom, in place of +0.0196.", "In its projected form, r²SCAN sees the spin density only along the direction that is being tested, so a tilt of the spins away from that direction has no exchange field.", "The finest k-mesh has 576 points, with a smearing of 0.05 eV. The directions are compared by their free energies at that smearing. The PAW data and the cutoff, of 594 eV, are the defaults of the DFT code.", "The remaining notes are on the crystal's structure and ground state.", "The crystal lies 9 meV per atom above another structure of this formula, one built by analogy with a form of Mg₂TiO₄, in space group P4_122."]}, "run_times": {"this_property": ["r²SCAN single point (14 atoms, 72 k-points, spin-polarised): 14 s on 4 vCPUs (Intel Xeon).", "NumPy and SciPy, dipolar sum over the spin density: 9 s on 4 vCPUs (Intel Xeon).", "r²SCAN single point with force-theorem magnetic anisotropy, continued from the converged state (14 atoms, 72 k-points, 576-point k-mesh for the non-self-consistent bands, spin-polarised): 2.8 min on 4 vCPUs (Intel Xeon).", "Together these used 13 vCPU-minutes."]}}